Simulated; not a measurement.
{"formula": "LaRhO3", "space_group": "Pnma", "property": "relaxed structure and ground state", "method": {"name": "r²SCAN0", "program": "dft", "in_general": "The crystal is relaxed with density functional theory in a plane-wave PAW code, using r²SCAN0, a hybrid of r²SCAN with a quarter of exact exchange, with spin. DFT starts from a learned potential's guess (PET-MAD or PET-OMat) where that lies near the starting structure, and from the starting structure too where the guess goes far. A few collinear magnetic orders are tried wherever a moment survives, and the relaxation keeps the starting symmetry unless such an order lowers it. All this is at 0 K, for perfectly ordered crystals, without zero-point energy, spin–orbit coupling, a Hubbard U or long-range dispersion forces. Here r²SCAN relaxes each crystal first and searches its magnetic orders. r²SCAN0 then relaxes it again on a coarser k-mesh, and its energy is corrected to the usual mesh by the change that r²SCAN shows between the two. In HSE06, where we tested it, that leaves an error of about 2 meV per atom in an insulator, and up to 20 in a metal. Where both functionals give a crystal no moments and a gap of over 0.15 eV, and r²SCAN shows that the coarser mesh displaces its structure, that is corrected in the same way.", "caveats": ["r²SCAN0 is meant for wide gaps. In our tests, those that it put under 5 eV were 0.8 eV too wide on average."]}, "structure": {"cell": {"a": 5.662, "b": 7.864, "c": 5.514}, "sites": [["La", "4c", 0.0546, 0.25, 0.4872], ["Rh", "4a", 0, 0, 0], ["O", "4c", 0.4777, 0.25, 0.5919], ["O", "8d", 0.2033, 0.5478, 0.7003]], "relaxed_in": "r²SCAN0", "starting_structure": "a measured one from the Crystallography Open Database", "before_relaxation": {"space_group": "Pnma", "cell": {"a": 5.7, "b": 7.897, "c": 5.524}, "sites": [["La", "4c", 0.057, 0.25, 0.486], ["Rh", "4a", 0, 0, 0], ["O", "4c", 0.4796, 0.25, 0.5918], ["O", "8d", 0.2022, 0.5475, 0.697]]}}, "values": {"volume_Å3_per_atom": 12.28, "density_g_per_cm3": 7.84, "formation_energy_eV_per_atom": -2.541, "band_gap_eV": 3.22, "least_direct_gap_eV": 3.22, "magnetic_order": "none"}, "measured": ["Measured at 294 K: a = 5.700 Å, b = 7.897 Å and c = 5.524 Å (Macquart et al., Crystal Growth & Design, 2006; COD 4511446). The relaxed volume is 1.3% smaller. In the measured cell, the relaxed fractional coordinates put every atom within 0.02 Å of its measured place."], "notes_on_the_results": {"notes": ["Relaxed LaRhO₃: space group Pnma, 20 atoms in the primitive cell, 12.28 Å³ per atom, 7.84 g/cm³", "Neighbours: La has 8 O at 2.36 to 2.75 Å [2 more O at 3.22 to 3.32 Å]. Rh has 6 O (2 at 2.03 and 4 at 2.05 Å) [RhO₆ octahedron]. O1 has 2 Rh at 2.03 Å (150° apart) and 2 La at 2.36 and 2.46 Å. O2 has 2 Rh at 2.05 Å (150° apart) and 3 La (1 at 2.39, 1 at 2.63 and 1 at 2.75 Å). The shortest La–Rh distance is 3.20 Å, La–La 3.85 Å and Rh–Rh 3.93 Å.", "Formation energy: −2.541 eV per atom, from double hcp La (space group P6_3/mmc), fcc Rh (space group Fm-3m) and O₂ molecules.", "Magnetism: no moments. No lower state with moments came from a search in r²SCAN, or from a start with high spins in r²SCAN0.", "r²SCAN had relaxed the crystal to 12.54 Å³ per atom.", "Band gap (r²SCAN0): 3.22 eV, direct, at Γ. On this structure r²SCAN's gap is 0.86 eV, and direct. r²SCAN0 is meant for wide gaps. In our tests, those that it put under 5 eV were 0.8 eV too wide on average."]}, "run_times": {"this_calculation": ["r²SCAN single point, 5 runs (20 atoms): from 15 s (36 k-points, spin-polarised) to 46 s (192 k-points) on 4 vCPUs, summing to 2.1 min.", "r²SCAN relaxation (20 atoms, 72 k-points, 5 steps): 9 s on 16 vCPUs (AMD EPYC).", "r²SCAN0 single point, 3 runs (20 atoms): from 22 s (32 k-points) to 63 s (32 k-points, spin-polarised) on 16 vCPUs (AMD EPYC), summing to 1.9 min.", "r²SCAN0 single point, 2 runs (20 atoms, 32 k-points): 1.8 min and 3.9 min (spin-polarised) on 16 vCPUs (AMD EPYC).", "PBEsol+U single point (20 atoms, 18 k-points, spin-polarised): 18 s on 4 vCPUs (Intel Xeon).", "r²SCAN0 relaxation (20 atoms, 32 k-points, 5 steps): 79 s on 16 vCPUs (AMD EPYC).", "r²SCAN single point with band energies (20 atoms, 96 k-points, bands at 116 k-points): 12 s on 16 vCPUs (AMD EPYC).", "r²SCAN single point with band energies (20 atoms, 96 k-points, bands at 4 k-points): 23 s on 4 vCPUs (Intel Xeon).", "r²SCAN0 single point with band energies (20 atoms, 64 k-points, bands at 2 k-points): 33 s on 16 vCPUs (AMD EPYC).", "Together these used 2.8 vCPU-hours."]}}